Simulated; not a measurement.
{"material": "amorphous Sb₃₈Se₆₂", "nominal_atomic_percent": {"Sb": 38.0, "Se": 62.0}, "how_its_cells_were_made": "A learned potential (a NEP) cooled 6 melts of about 100 atoms (starting temperature 1200 K) at 0.7 to 2.1 K/ps, under 0.3 GPa, and another, PET-MAD, annealed them. VASP, in r²SCAN+rVV10 without spin, then relaxed each glass's atoms and volume at 0 K. The melts were cooled under a load, which was chosen to bring six trial glasses near their measured densities. So fast a quench leaves more disorder than a real glass has, and the composition may really crystallise or unmix.", "cell": "Number 4 of 6. One cell's values scatter about the glass's.", "atoms_in_the_cell": {"Sb": 38, "Se": 62}, "structure": {"method": "A learned potential's quench, last relaxed in r²SCAN+rVV10 by our DFT code.", "cubic_cell_side_angstrom": 14.422, "positions_angstrom": {"Sb": [[12.71, 3.82, 12.19], [1.6, 13.13, 8.21], [12.27, 14.31, 6.52], [8.15, 3.19, 1.68], [10.26, 5.16, 9.2], [9.05, 11.45, 13.97], [11.0, 0.48, 2.07], [1.27, 4.75, 4.37], [4.63, 5.28, 1.78], [4.97, 3.04, 11.32], [9.61, 1.72, 11.56], [6.49, 6.12, 9.2], [1.15, 13.31, 2.65], [12.51, 11.93, 9.57], [6.01, 10.4, 1.6], [3.43, 12.29, 13.88], [4.76, 2.32, 4.44], [12.41, 6.46, 4.1], [0.63, 1.9, 0.28], [5.09, 11.63, 10.06], [10.3, 8.3, 6.61], [1.34, 1.71, 10.57], [13.76, 4.22, 7.58], [8.58, 5.71, 12.82], [1.54, 10.41, 11.15], [6.46, 7.91, 5.47], [14.04, 10.51, 4.95], [4.8, 1.32, 0.6], [11.84, 9.43, 1.07], [8.86, 12.88, 8.93], [9.16, 7.61, 2.96], [12.61, 9.08, 11.98], [4.93, 8.09, 13.0], [3.06, 8.88, 3.45], [0.29, 6.5, 0.29], [5.33, 14.13, 7.12], [8.76, 0.63, 5.26], [3.12, 4.33, 8.0]], "Se": [[10.57, 13.1, 11.01], [12.41, 6.31, 8.28], [7.23, 7.63, 11.56], [1.9, 9.48, 5.67], [10.59, 13.39, 4.17], [10.92, 9.55, 3.49], [1.08, 13.44, 14.42], [0.4, 8.02, 11.16], [11.41, 9.56, 9.75], [13.57, 4.19, 0.71], [3.79, 1.99, 9.05], [13.65, 11.56, 12.06], [0.45, 10.81, 8.47], [3.89, 6.55, 4.2], [13.12, 3.98, 4.44], [2.96, 2.17, 2.21], [8.03, 11.95, 1.91], [0.29, 7.26, 2.8], [8.32, 9.73, 5.75], [0.23, 12.96, 5.47], [6.14, 7.15, 0.75], [11.06, 6.19, 1.82], [10.0, 1.19, 7.45], [5.67, 4.67, 6.82], [7.51, 10.73, 9.7], [7.46, 12.88, 6.23], [5.22, 10.0, 4.54], [4.05, 12.21, 1.98], [9.5, 8.84, 14.39], [2.25, 10.0, 13.72], [2.25, 13.16, 10.82], [6.63, 2.49, 6.54], [0.79, 4.27, 9.88], [0.11, 10.95, 2.41], [4.2, 14.24, 4.82], [5.74, 3.56, 14.12], [10.17, 2.6, 3.37], [10.81, 6.25, 11.55], [6.03, 10.5, 13.31], [13.54, 14.36, 8.97], [6.64, 1.16, 2.55], [7.15, 0.33, 9.92], [9.01, 7.63, 8.73], [11.32, 11.95, 7.13], [10.69, 2.89, 13.63], [4.18, 11.76, 7.59], [11.48, 11.96, 0.43], [13.68, 1.33, 12.45], [4.25, 5.45, 10.64], [2.68, 2.57, 12.63], [6.49, 14.1, 12.09], [2.71, 6.0, 14.26], [2.23, 2.73, 5.97], [9.69, 6.16, 5.21], [8.2, 0.41, 13.57], [0.85, 6.14, 6.54], [7.13, 4.9, 3.26], [3.86, 9.35, 10.16], [11.7, 2.84, 9.93], [5.07, 7.79, 7.77], [13.63, 0.88, 2.51], [7.96, 3.87, 11.07]]}}, "density": {"method": "The volume that VASP's r²SCAN+rVV10 gave after the learned potential's quench.", "known_error": "It was about 4% under the measured density in 32 chalcogenide glasses and films.", "g_per_cm3": 5.27}, "thermal_conductivity": {"method": "Calculated by the harmonic theory of Allen and Feldman, in r²SCAN+rVV10 without spin, by our plane-wave PAW DFT code. That relaxed the cell's atoms again at its volume, to 0.003 eV/Å, and found its force constants by perturbation theory, at 300 eV and Γ. They were interpolated to 4×4×4 wavevectors. The long-ranged forces of the Born charges are left out in this cell, where the filled and empty levels at that k-point, which may be a defect's, lie within 0.5 eV, and the levels there are smeared by 0.05 eV. A mode's diffusivity sums its couplings to the others by the heat flux, and we gave that sum's delta function a Gaussian's standard deviation of 0.34 meV, which is four spacings of the lower half of the modes. The modes have Bose–Einstein statistics, and the structure is frozen at every temperature. Anharmonicity, the long free paths of sound waves, any electrons' heat and a film's interfaces are left out.", "known_error": "It usually reads low, and it failed its check on changes. For about 35 chalcogenide glasses and films at room temperature, it gave a median of about 0.75 of the measured value, and 0.6 to 1.15 for eight in ten. Most bulk selenides read about 0.7, as did Ge₂Sb₂Te₅, the best-measured film, while one laboratory's films and two Te-rich glasses mostly read high. It followed the changes among bulk Ge–Ga–Se glasses, but among like tellurides it did worse than assuming none. Other temperatures are unchecked, and many such glasses soften or crystallise below 600 K.", "cautions": ["Some of these results are doubtful; see the notes after them."], "at_300_k_w_per_m_k": 0.198, "along_x_y_and_z_at_300_k_w_per_m_k": [0.233, 0.153, 0.208], "by_temperature_w_per_m_k": {"100 K": 0.178, "150 K": 0.19, "200 K": 0.194, "250 K": 0.197, "300 K": 0.198, "400 K": 0.199, "500 K": 0.2, "600 K": 0.2}, "notes_on_the_results": {"cautions": ["In this cell, some interpolated modes away from Γ are imaginary, and are left out."]}}, "notes_on_the_results": {"remarks": ["3 of the 6 melts showed Bragg peaks at first, and ended amorphous only when cooled again, faster."]}, "run_times": ["r²SCAN+rVV10 relaxation, perturbation theory and Allen–Feldman sums in our DFT code (100 atoms): 1,129 s on 16 vCPUs (AMD EPYC)."]}